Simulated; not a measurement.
{"formula": "CaB2C2", "space_group": "I4/mcm", "property": "band gap under pressure", "method": {"name": "r²SCAN, from cells of slightly less and more volume with the shape and atoms relaxed, at 0 K", "program": "dft", "known_error": "In our tests of r²SCAN on nine mostly stiff crystals without moments, the gap's dE/d ln V was on average 1.0 eV from the measured one and its dE/dP 7 meV per GPa, though a soft crystal's error per GPa can be many times that."}, "caution": "Some of these results are doubtful; see the notes after them.", "values": {"gap_slope_with_pressure_meV_per_GPa": -13.0, "gap_slope_with_log_volume_eV": 1.45, "least_direct_gap_slope_with_log_volume_eV": -0.37, "hydrostatic_bulk_modulus_GPa": 112}, "structure": {"cell": {"a": 5.345, "c": 7.391}, "sites": [["Ca", "4a", 0, 0, 0.25], ["B", "8h", 0.1386, 0.6386, 0], ["C", "8h", 0.3404, 0.8404, 0]], "relaxed_in": "r²SCAN", "starting_structure": "a calculated one from the Materials Project"}, "ground_state": {"method": "r²SCAN", "program": "dft", "energy_above_hull_meV_per_atom": 0, "band_gap_eV": 0.67, "magnetic_order": "none"}, "notes_on_the_results": {"notes": ["With 2% less and more volume (steps of 0.02 in ln V), and the shape and atoms relaxed, the pressure changes by +2.31 and −2.16 GPa, which is a bulk modulus of 112 GPa. Each 1% of volume changes a by 0.15% and c by 0.70%.", "The r²SCAN gap changes by −28 meV when squeezed and by +30 meV when stretched, so dE/d ln V is 1.45 eV and dE/dP is −13.0 meV per GPa.", "The least direct gap changes by +8 meV when squeezed and by −6 meV when stretched, so its dE/d ln V is −0.37 eV and its dE/dP is 3.3 meV per GPa.", "A slope of under 1 eV in the volume is within the method's error, so even its sign is unsure.", "The remaining notes are on the crystal's structure and ground state.", "At its size, the gap in r²SCAN is typically 20 to 40% too narrow, by our tests, and can be under half the real one."]}, "run_times": {"this_property": ["r²SCAN relaxation in a fixed cell, 5 runs (10 atoms, 7×7×7 k-mesh): from 7 s to 12 s (both of those: 3 steps) on 4 vCPUs, summing to 47 s.", "r²SCAN single point with band energies, 3 runs (10 atoms, 192 k-points, bands at 42 k-points): 4 to 6 s each on 4 vCPUs (Intel Xeon), summing to 14 s.", "Together these used 4.1 vCPU-minutes."]}}